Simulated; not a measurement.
{"formula": "CuSb2F12", "space_group": "P-1", "property": "surface energy and band edges", "of": {"face": "(0 1 0)", "termination": "half a plane of Cu, with 6 F at 1.18 Å beneath it as cut"}, "method": {"name": "r²SCAN+rVV10 on a slab, with HSE06 for the band edges that are marked so", "program": "dft", "known_error": "Magnets with a gap are untested, and on ten faces of other crystals ionisation energies were on average 0.8 eV too low in r²SCAN and 0.4 eV off in HSE06, and up to 1.7 and 1.1 too low."}, "notes": ["The slab was started in the crystal's magnetic order, and no other was tried at the face.", "The band edges are the crystal's own, and leave out the face's states in the gap.", "Layers, chains or molecules can stay where the learned potential left them, with forces under the limit, so the outer atoms' moves are unsure.", "The moments are sizes, for each element's outermost atoms, however deep those lie. Each is within a sphere whose radius is about 0.4 of its atom's shortest bond, so a change in that bond at the face changes the value by that alone.", "The cut leaves half of one plane on each side, and a face that ends in a whole plane can have very different values.", "The cut breaks 7.2 Cu–F (1.91 to 2.19 Å) bonds per nm², for the two new faces together.", "The slab's atoms weren't shaken in DFT, so any distortion that orders the orbitals at the face may have been missed. In our tests with a U on six faces whose ions have a choice of orbitals, shaking lowered two surface energies, by 12 and 23%.", "The slab is bare and stoichiometric. A learned potential (PET-OMat) chose its cut and starting positions, from which r²SCAN+rVV10 relaxed it, with its middle held. A reconstruction may have been missed.", "The values leave out spin–orbit coupling.", "The remaining notes are on the crystal's structure and ground state.", "Without a U, the gap in r²SCAN+rVV10 of a compound with moments on an open d shell can be several times too narrow.", "r²SCAN+rVV10 can choose the wrong magnetic order, or give one to a crystal that really has none."], "caution": "Some of these results are doubtful; see the notes after them.", "values": {"surface_energy_J_per_m2": 0.36, "ionisation_energy_eV": 9.27, "electron_affinity_eV": 8.04, "ionisation_energy_hse06_eV": 11.35, "electron_affinity_hse06_eV": 6.63, "gap_at_face_eV": 1.12, "empty_surface_states_below_conduction_bottom_eV": 0.11, "tensile_surface_stress_averaged_over_directions_N_per_m": -0.4, "outer_atoms_move_out_from_slab_middle_A": {"Cu": -2.23}, "moment_within_spheres_of_topmost_atoms_μB": {"Cu": 0.78}, "their_moment_within_spheres_in_the_crystal_μB": {"Cu": 0.8}}, "structure": {"cell": {"a": 4.925, "b": 5.277, "c": 8.494, "alpha": 75.34, "beta": 88.61, "gamma": 63.9}, "sites": [["Cu", "1a", 0, 0, 0], ["Sb", "2i", 0.2257, 0.5126, 0.7313], ["F", "2i", 0.1914, 0.2591, 0.2783], ["F", "2i", 0.1915, 0.2524, 0.9382], ["F", "2i", 0.1945, 0.2552, 0.6271], ["F", "2i", 0.2644, 0.7372, 0.8751], ["F", "2i", 0.2952, 0.7491, 0.5501], ["F", "2i", 0.3502, 0.7251, 0.2062]], "relaxed_in": "r²SCAN+rVV10", "starting_structure": "a guess, made by putting other elements into another crystal's structure, and relaxing or resizing it with learned potentials", "slab": {"atoms": 150, "thickness_A": 22.8, "surface_cell": {"a": 8.49, "b": 9.85, "gamma": 91.4}}}, "ground_state": {"method": "r²SCAN+rVV10", "program": "dft", "energy_above_hull_meV_per_atom": 0, "magnetic_order": "antiferromagnetic"}, "notes_on_the_results": {"notes": ["Relaxing forms new Cu–F bonds of 1.93 Å in place of severed ones.", "It moves Cu atoms by up to 2.3 Å, so the values are of a face that has rearranged, and may no longer end as it was cut.", "Another cut of this face gives 0.29 J/m²."]}, "run_times": {"this_property": ["The learned potential PET-OMat, first guess at the structure, which DFT may not use (30 atoms): 9 s on 4 vCPUs (Intel Xeon).", "The learned potential PET-OMat, screening and relaxations of candidate slabs, 4 runs: from 2.9 min (at most 96 atoms, 1 face) to 12 min (at most 96 atoms, 12 faces) on 16 vCPUs, summing to 26 min.", "r²SCAN+rVV10 relaxation in a fixed cell, 8 runs (spin-polarised, cell with vacuum): from 35 s (60 atoms, 6 k-points, 5 steps) to 4.8 min (150 atoms, 4 k-points, 7 steps) on 16 vCPUs, summing to 20 min.", "r²SCAN+rVV10 single point, 15 runs (spin-polarised): from 11 s (30 atoms, 36 k-points) to 3.3 min (150 atoms, 9 k-points, cell with vacuum) on 16 vCPUs, summing to 17 min.", "r²SCAN+rVV10 single point with band energies, 5 runs (spin-polarised): from 9 s (30 atoms, 24 k-points, bands at 1 k-point) to 8.7 min (150 atoms, 9 k-points, bands at 17 k-points, cell with vacuum) on 16 vCPUs (AMD EPYC), summing to 21 min.", "HSE06 single point with band energies (30 atoms, 24 k-points, bands at 1 k-point, spin-polarised): 87 s on 16 vCPUs (AMD EPYC).", "HSE06 single point, 4 runs (spin-polarised, cell with vacuum): from 3.5 min (60 atoms, 6 k-points) to 7.0 min (90 atoms, 4 k-points) on 16 vCPUs (AMD EPYC), summing to 22 min.", "Together these used 29 vCPU-hours.", "These runs were for 4 cuts of its faces together."]}}